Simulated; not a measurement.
{"formula": "Sr8As2N3", "space_group": "C2/m", "property": "relaxed structure and formation energy", "method": {"name": "r²SCAN+rVV10", "program": "dft"}, "notes": ["The hull is built from a list of measured and predicted phases of these elements, in the same method. Most of those were relaxed by a learned potential and then loosely by DFT, which in a few left the potential's cell as it was.", "The states at the Fermi level are averaged over about 0.1 eV.", "A label such as Sr1 counts that element's sites, in the structure's order.", "The formation energy is relative to fcc Sr (ferromagnetic in r²SCAN+rVV10, unlike the real metal; the moments lower that metal by about 8 meV per Sr atom), grey As and N₂ molecules.", "Our list of phases has no other structure of this formula, so none was compared.", "r²SCAN+rVV10 can give a metal moments that are too large, or that the real one lacks, and can choose the wrong order."], "caution": "Some of these results are doubtful; see the notes after them.", "values": {"formation_energy_eV_per_atom": -0.932, "energy_above_hull_meV_per_atom": 110, "cohesive_energy_eV_per_atom": 3.71, "band_gap_eV": 0.0, "states_at_fermi_level_per_eV_per_atom": 0.1, "unenhanced_sommerfeld_coefficient_mJ_per_K2_per_mol_of_atoms": 0.23, "density_g_per_cm3": 3.95, "volume_Å3_per_atom": 28.88, "magnetic_order": "ferromagnetic", "kind_of_order_is_decided_in_this_method": false, "net_moment_μB_per_formula_unit": 0.86, "dimensions_of_bonding": 3, "is_polar": false, "nearest_neighbours_Å": {"Sr–N": 2.57, "Sr–As": 3.1}, "neighbours": {"Sr1": "3 N (1 at 2.63 and 2 at 2.65 Å) and 1 As at 3.13 Å [SrN₃As, with angles of 96, 97 and 161°]", "Sr2": "2 N at 2.57 Å (95° apart) and 1 As at 3.10 Å [SrN₂As, with angles of 95 and 128°]", "Sr3": "2 N at 2.60 and 2.64 Å (97° apart) and 2 As at 3.12 and 3.16 Å [SrN₂As₂, with angles of 96, 97, 102 and 129°]", "As": "6 Sr at 3.10 to 3.16 Å", "N1": "6 Sr (4 at 2.60 and 2 at 2.63 Å)", "N2": "6 Sr (2 at 2.57, 2 at 2.64 and 2 at 2.65 Å)"}, "shortest_distances_of_other_pairs_Å": {"Sr–Sr": 3.46}, "lowest_mixture_of_other_formulas": [{"formula": "Sr3AsN", "space_group": "Pnma", "share_of_atoms": 0.769, "formation_energy_eV_per_atom": -1.138, "structure_is_by_analogy": true}, {"formula": "Sr2N", "space_group": "R-3m", "share_of_atoms": 0.231, "formation_energy_eV_per_atom": -0.724, "structure_is_from": "the Materials Project"}], "energy_above_that_mixture_meV_per_atom": 110}, "structure": {"cell": {"a": 15.06, "b": 7.785, "c": 6.76, "beta": 108.68}, "sites": [["Sr", "4i", 0.0947, 0, 0.4015], ["Sr", "4i", 0.3942, 0, 0.5492], ["Sr", "8j", 0.103, 0.2294, 0.8964], ["As", "4i", 0.262, 0, 0.8196], ["N", "2a", 0, 0, 0], ["N", "4h", 0, 0.2556, 0.5]], "relaxed_in": "r²SCAN+rVV10", "before_relaxation": {"source": "a calculated one from the Alexandria database", "space_group": "C2/m", "cell": {"a": 15.163, "b": 7.887, "c": 6.842, "beta": 108.8}, "sites": [["Sr", "4i", 0.0952, 0, 0.4023], ["Sr", "4i", 0.3951, 0, 0.5512], ["Sr", "8j", 0.1035, 0.2282, 0.8961], ["As", "4i", 0.2635, 0, 0.8208], ["N", "2a", 0, 0, 0], ["N", "4h", 0, 0.2557, 0.5]]}}, "notes_on_the_results": {"notes": ["DFT reaches this structure both by itself and after a learned potential has taken the relaxation's first steps. No distortion of lower symmetry was looked for, except any that an order of spins or orbitals brings, so the crystal may be unstable against one.", "Through its 1 As and 3 N, Sr1 shares edges with 5 Sr, and corners with 10 Sr (Sr–N/As–Sr 87 to 180°). Through its 1 As and 2 N, Sr2 shares an edge with 1 Sr, and corners with 13 Sr (Sr–N/As–Sr 87 to 173°). Through its 2 As and 2 N, Sr3 shares edges with 4 Sr, and corners with 12 Sr (Sr–N/As–Sr 85 to 180°).", "The magnetic order is undecided, since no order with opposed spins was tried.", "Its electrons could fill whole bands, but these overlap the next by at least 0.72 eV."], "on_the_method": {"known_error": "On compounds with a large volume per atom in our tests, it missed measured formation enthalpies by 0.06 eV per atom and volumes by 1.7% on average. Its competing phases and elements may have used any of our builds. Put on one zero, their energies agreed within 0.13 meV per atom in nine of ten, but about one magnetic run in fifty ended in another state."}}, "run_times": {"relaxation_and_ground_state": ["The learned potential PET-MAD, first guess at the structure, which DFT may not use (13 atoms): 14 s on 4 vCPUs (Intel Xeon).", "r²SCAN+rVV10 single point, 2 runs (13 atoms, 30 k-points, spin-polarised): 23 to 26 s each on 4 vCPUs (Intel Xeon).", "r²SCAN+rVV10 single point, 5 runs (13 atoms): from 9 s (256 k-points) to 28 s (256 k-points, spin-polarised) on 16 vCPUs, summing to 79 s.", "r²SCAN+rVV10 relaxation, 3 runs (13 atoms): from 8 s (120 k-points, 4 steps) to 20 s (48 k-points, spin-polarised, 4 steps) on 16 vCPUs, summing to 44 s.", "r²SCAN+rVV10 single point with band energies (13 atoms, 256 k-points, bands at 179 k-points, spin-polarised): 77 s on 16 vCPUs (Intel Xeon).", "Together these used 58 vCPU-minutes."]}}